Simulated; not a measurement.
{"formula": "Ti3Ga2Sn", "space_group": "Cmmm", "property": "relaxed structure and formation energy", "method": {"name": "r²SCAN", "program": "dft", "known_error": "On alloys and other crystals with few anions or none in our tests, it missed measured formation enthalpies by 0.05 eV per atom and volumes by 1.5% on average. Its competing phases and elements may have used any of our builds. Put on one zero, their energies agreed within 0.13 meV per atom in nine of ten, but about one magnetic run in fifty ended in another state."}, "notes": ["A learned potential took the relaxation's first steps, and DFT finished it. No distortion of lower symmetry was looked for, except any that an order of spins or orbitals brings, so the crystal may be unstable against one.", "The values with spin–orbit coupling rest on a further run, with no atom moved and the spins started along c. All the others leave it out.", "The hull is built from a list of measured and predicted phases of these elements, in the same method. Most of those were relaxed by a learned potential and then loosely by DFT, which in a few left the potential's cell as it was.", "In our tests the cohesive energies of 22 transition metals missed by 0.4 eV per atom on average, and a compound carries its elements' errors in proportion.", "The states at the Fermi level are averaged over about 0.1 eV.", "A label such as Ti1 counts that element's sites, in the structure's order.", "The formation energy is relative to ω-Ti (lower in r²SCAN than its usual form), α-Ga and grey Sn.", "Our list of phases has no other structure of this formula, so none was compared.", "r²SCAN puts grey tin, the reference for Sn, about 0.1 eV per atom too far below white tin, the metal (against the real difference in Mehl et al., arXiv:2010.07168). So a metal's formation energy can be about 0.1 eV too high for each Sn atom, as our fit to measured intermetallics also finds, with a wide scatter. That changes its energy above the hull only where elemental Sn is a competing phase."], "caution": "Some of these results are doubtful; see the notes after them.", "values": {"formation_energy_eV_per_atom": -0.424, "energy_above_hull_meV_per_atom": 80, "cohesive_energy_eV_per_atom": 4.26, "band_gap_eV": 0.0, "states_at_fermi_level_per_eV_per_atom": 0.5, "unenhanced_sommerfeld_coefficient_mJ_per_K2_per_mol_of_atoms": 1.19, "density_g_per_cm3": 6.65, "volume_Å3_per_atom": 16.71, "magnetic_order": "antiferromagnetic", "kind_of_order_is_decided_in_this_method": false, "net_moment_μB_per_formula_unit": 0.0, "formation_energy_with_spin_orbit_eV_per_atom": -0.424, "band_gap_with_spin_orbit_eV": 0.0, "states_at_fermi_level_with_spin_orbit_per_eV_per_atom": 0.5, "dimensions_of_bonding": 3, "is_polar": false, "nearest_neighbours_Å": {"Ga–Ga": 2.75, "Ti–Ga": 2.79, "Ti–Sn": 2.88}, "neighbours": {"Ti1": "4 Sn at 2.88 Å, 4 Ti at 2.89 Å and 4 Ga at 2.93 Å [cuboctahedron]", "Ti2": "6 Ga (2 at 2.79 and 4 at 2.88 Å), 4 Ti (2 at 2.80 and 2 at 2.89 Å) and 2 Sn at 2.90 Å [cuboctahedron]", "Ga": "2 Ga at 2.75 Å, 8 Ti (2 at 2.79, 4 at 2.88 and 2 at 2.93 Å) and 2 Sn at 2.91 Å [cuboctahedron]", "Sn": "8 Ti (4 at 2.88 and 4 at 2.90 Å) and 4 Ga at 2.91 Å [cuboctahedron]"}, "lowest_mixture_of_other_formulas": [{"formula": "Ti5GaSn3", "space_group": "P6_3/mcm", "share_of_atoms": 0.5, "formation_energy_eV_per_atom": -0.492, "structure_is_by_analogy": true}, {"formula": "Ti2Ga3", "space_group": "P4/m", "share_of_atoms": 0.278, "formation_energy_eV_per_atom": -0.507, "structure_is_from": "the Materials Project"}, {"formula": "TiGa", "space_group": "P4/mmm", "share_of_atoms": 0.222, "formation_energy_eV_per_atom": -0.527, "structure_is_from": "the Materials Project"}], "energy_above_that_mixture_meV_per_atom": 80}, "structure": {"cell": {"a": 4.05, "b": 12.119, "c": 4.086}, "sites": [["Ti", "2a", 0, 0, 0], ["Ti", "4i", 0, 0.3297, 0], ["Ga", "4j", 0, 0.173, 0.5], ["Sn", "2c", 0.5, 0, 0.5]], "relaxed_in": "r²SCAN", "before_relaxation": {"source": "a calculated one from the Alexandria database", "space_group": "Cmmm", "cell": {"a": 4.067, "b": 12.233, "c": 4.09}, "sites": [["Ti", "2a", 0, 0, 0], ["Ti", "4i", 0, 0.3297, 0], ["Ga", "4j", 0, 0.173, 0.5], ["Sn", "2c", 0.5, 0, 0.5]]}}, "notes_on_the_results": {"notes": ["The magnetic order is undecided, since the lowest states are too close to rank with confidence. Only some starts reach its moments, and DFT often gives such a metal moments that the real one lacks, so this one's may not be real."]}, "run_times": {"relaxation_and_ground_state": ["The learned potential PET-MAD, first guess at the structure, which DFT may not use (6 atoms): 11 s on 4 vCPUs (AMD EPYC).", "r²SCAN single point, 15 runs: from 13 s (6 atoms, 120 k-points, spin-polarised) to 52 s (12 atoms, 144 k-points, spin-polarised, light settings) on 4 vCPUs (Intel Xeon), summing to 6.6 min.", "r²SCAN single point, 6 runs (12 atoms, spin-polarised): from 9 s to 25 s (both of those: 144 k-points, light settings) on 16 vCPUs (Intel Xeon), summing to 93 s.", "r²SCAN relaxation, 2 runs (6 atoms, 378 k-points): 32 s (4 steps) and 38 s (5 steps) on 4 vCPUs (Intel Xeon).", "r²SCAN relaxation, 3 runs (4 steps): from 16 s (6 atoms, 864 k-points) to 37 s (12 atoms, 432 k-points, spin-polarised) on 16 vCPUs, summing to 81 s.", "r²SCAN single point with band energies (12 atoms, 432 k-points, bands at 193 k-points, spin-polarised): 49 s on 16 vCPUs (Intel Xeon).", "r²SCAN single point with density of states (12 atoms, 96 k-points, 768-point k-mesh for the density of states, spin-polarised): 25 s on 16 vCPUs (Intel Xeon).", "r²SCAN+SOC single point with density of states (12 atoms, 96 k-points, 768-point k-mesh for the density of states): 93 s on 16 vCPUs (Intel Xeon).", "Together these used 2.0 vCPU-hours."]}}